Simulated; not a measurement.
{"molecule": "MnO2F", "what": "How fluorodioxomanganese ionises, takes up an electron and breaks into ions, in the gas", "formula": "FMnO2", "about": "Each species is calculated as one molecule in vacuum, in its lowest form found. Molecules are chosen to fill series, and some have never been made.", "series": ["The ions of MO2F, in the gas", "The ions of MnOₙF, in the gas", "Ions by the loss of O from MO2F, in the gas", "Ions by the loss of O from MnOₙF, in the gas", "Ions by the loss of F from MO2F, in the gas", "Ions by the loss of F from MnOₙF, in the gas"], "method": {"program": "PySCF 2.15.1, with density fitting. Our own code converges most of its orbitals, by direct minimisation, moves the atoms, and does some of its sums in a faster order.", "structures": "Relaxed in ωB97X-D3(BJ) and def2-TZVP (def2-SVP on C and H past 12 atoms), with core potentials beyond Kr, and with diffuse s and p functions for an anion. Differences of its forces gave the harmonic vibrations. Hirshfeld's charges and spins rest on spherical, spin-restricted Hartree–Fock atoms in their ground configurations, with fractional fillings.", "search": "A neutral's shapes, conformers and spins were searched with the learned potential OrbMol-v2, and then with DFT. Each ion was relaxed in its likely spins, first in def2-SVP, from the neutral's structure, from forms that the potential proposed and, with up to 8 atoms, from stretched and bent ones. It's the lowest form that any start reached, even if its bonds changed. Other isomers weren't searched for, and may lie lower.", "energies": "Differences of single points on those structures, with all electrons and scalar relativity (X2C), in x2c-TZVPPall with diffuse s, p and d functions (on H, x2c-TZVPall with a diffuse s). Each electronic state is the lowest found in ωB97X-D3(BJ), and the other methods start from it. Open shells are unrestricted, and so is a singlet where that was found to lower it. The main method is ωB97M-V, whose VV10 term is added after convergence, and B2GP-PLYP is a double hybrid. Each species has the spin that is lowest in ωB97M-V, unless all three other functionals put another lower. PBE0, and r²SCAN more so, tend to spread a hole or an extra electron too widely, which makes such ions too stable. An anion counts only if it holds its electron, in ωB97M-V and at its own structure, since the energy of one that doesn't depends on the basis.", "CCSD(T)": "On BHandHLYP's determinant of the same state, in x2c-QZVPPall with diffuse s to f functions (on H, x2c-TZVPPall with diffuse s and p). The empty orbitals are cut to the natural ones with fillings over about 10⁻⁴, and MP2 adds the rest. The valence is correlated, with the outer core of groups 1 to 12 and the filled d shell of groups 13 and 14. It isn't extrapolated to a complete basis.", "shared_terms": "Every method's value includes the same spin–orbit shift, from two-component X2C with Boettger's screening, in a split-valence basis, with 30% exact and 70% non-collinear Slater exchange, whose spin part is scaled where a transition metal's spin would otherwise change. In tests that scaling itself lowered a state by up to 0.14 eV (2% of an ionisation energy), and which states had it isn't recorded. The shift can also miss much of a degenerate level's lowering, which matters most in small radicals of heavy metals. Adiabatic values and thresholds are for 0 K, with the same unscaled zero-point energies. Vertical ones have none. An affinity is positive where the anion lies below the neutral."}, "checks_against_measurements": ["On 24 measured vertical ionisation energies of transition metals' compounds (d⁰ and d¹⁰ halides and oxides, metallocenes and two carbonyls), ωB97M-V is off by a mean of 0.22 eV (2.3%), which passes the limit of 5% that was set beforehand, as do its trends. It had no case like this one, so this counts as unchecked.", "On 23 measured adiabatic ionisation energies of transition metals' compounds (small oxides, carbonyls, Cp compounds and three monofluorides), ωB97M-V is off by a mean of 0.22 eV (2.9%), which passes the limit of 5% that was set beforehand, as do its trends. It had no case like this one, so this counts as unchecked.", "On 36 measured adiabatic electron affinities of transition metals' compounds (mostly oxides and carbonyls, with only two halides), ωB97M-V is off by a mean of 0.20 eV (9.8%), which passes the limit of 12% that was set beforehand, as do its trends. It had no case like this one, so this counts as unchecked.", "On 14 measured vertical detachment energies (two thirds of them of metal halides' closed-shell anions), ωB97M-V is off by a mean of 0.13 eV (2.7%), but that is too few to judge. It gave no value for 1 more. Its mean signed error is -2.0%, and its largest is 0.22 eV. Its differences between related molecules are 17% off, and 5 of the 5 that are clearly not zero have the right sign. The other methods' mean errors are PBE0-D3(BJ) 11.1% on 14, r²SCAN-D4 15.0% on 14, B2GP-PLYP-D3(BJ) 5.4% on 14, CCSD(T) 1.2% on 14.", "On 16 measured thresholds of dissociative ionisation (of halomethanes, three hydrides and three carbonyls), ωB97M-V is off by a mean of 0.25 eV (2.1%), which passes the limit of 3% that was set beforehand, as do its trends. It had no case like this one, so this counts as unchecked.", "Vertical affinities and the other thresholds have no check of their own."], "check_of_the_search": "120 of these molecules, of up to 25 atoms, were drawn at random and calculated again from other starts, with twice the search. Of 63 main-group ones, 59 kept their ionisation energies and adiabatic affinity within 0.05 eV (about 0.5% of an ionisation energy), and in 1 a value changed by over 0.2 eV or only one search found the ion. Of 57 with a transition metal, 54 kept their ionisation energies and adiabatic affinity within 0.05 eV (about 0.5% of an ionisation energy), and in none a value changed by over 0.2 eV or only one search found the ion.", "check_in_a_second_code": "Psi4 1.11 repeated ωB97M-V's single points for 56 small molecules drawn at random, from its own first guess and with no search for the electronic state. Of 99 adiabatic ionisation energies and affinities, 88 agree within 0.02 eV (about 0.2% of an ionisation energy, or 1% of an affinity), and 9 differ by over 0.1 eV. In 8 of those Psi4's total energies are the higher, as they would be if it stopped in a higher state. The median difference is 0.3 meV. ", "doubts": ["Some of these results are doubtful; see the notes after them."], "ionisation": {"vertical_ionisation_energy": {"eV": {"ωB97M-V": 11.79, "PBE0-D3(BJ)": 11.74, "r²SCAN-D4": 11.47, "B2GP-PLYP-D3(BJ)": 12.9, "CCSD(T)": 12.0}, "agreement": "They agree on its sign, and span 1.43 eV (12% of ωB97M-V's).", "of_which_eV": {"spin–orbit": 0.0}}, "adiabatic_ionisation_energy": {"the_ion_is": "rearranged", "eV": {"ωB97M-V": 9.3, "PBE0-D3(BJ)": 9.41, "r²SCAN-D4": 10.76, "B2GP-PLYP-D3(BJ)": 10.14, "CCSD(T)": 10.5}, "agreement": "They agree on its sign, and span 1.46 eV (16% of ωB97M-V's).", "of_which_eV": {"zero-point": -0.06, "spin–orbit": 0.0}}, "the_ion's_relaxation_from_the_neutral's_structure_in_ωB97M-V_eV": -2.43, "the_orbital_that_is_emptied_in_ωB97M-V": {"percent_on": {"O 2p": 74, "Mn 3d": 18, "F 2p": 5}, "rms_radius_Å": 1.5, "without_that_electron_it_is_a": "doublet"}, "notes": ["MnO2F⁺ has 1 new O–O contact at a bonding distance (1.21 Å).", "A spectrum is unlikely to show the adiabatic value, since that form is so unlike the neutral, and a barrier may lie between them.", "In the search's def2-SVP, the lowest form with the neutral's bonds is a doublet 3.0 eV higher, which may not be a minimum."]}, "attachment": {"vertical_electron_affinity": {"eV": {"ωB97M-V": 3.06, "PBE0-D3(BJ)": 2.92, "r²SCAN-D4": 2.38, "B2GP-PLYP-D3(BJ)": 2.79, "CCSD(T)": 2.5}, "agreement": "They agree on its sign, and span 0.68 eV (22% of ωB97M-V's).", "of_which_eV": {"spin–orbit": 0.0}}, "adiabatic_electron_affinity": {"eV": {"ωB97M-V": 3.48, "PBE0-D3(BJ)": 3.34, "r²SCAN-D4": 2.87, "B2GP-PLYP-D3(BJ)": 2.27, "CCSD(T)": 3.03}, "agreement": "They agree on its sign, and span 1.21 eV (35% of ωB97M-V's).", "of_which_eV": {"zero-point": 0.03, "spin–orbit": 0.0}}, "anion's_vertical_detachment_energy": {"eV": {"ωB97M-V": 3.81, "PBE0-D3(BJ)": 3.63, "r²SCAN-D4": 3.07, "B2GP-PLYP-D3(BJ)": 3.9, "CCSD(T)": 3.86}, "agreement": "They agree on its sign, and span 0.83 eV (22% of ωB97M-V's).", "of_which_eV": {"spin–orbit": 0.0}}, "the_ion's_relaxation_from_the_neutral's_structure_in_ωB97M-V_eV": -0.39, "the_extra_electron's_orbital_in_the_relaxed_anion_in_ωB97M-V": {"percent_on": {"O 2p": 73, "Mn 3d": 25}, "rms_radius_Å": 1.3, "without_that_electron_it_is_a": "triplet"}}, "breaking": {"a_threshold_is": "The least energy that an electron has to bring, for two parts at rest in their lowest forms. An ion can appear later than that, since no barrier or rate of breaking is calculated, and attachment happens only at the molecule's resonances, which aren't calculated either. A negative threshold means that the step gives out energy. To break a bond into neutrals or an ion pair, an electron usually has to excite the molecule first, which can take several eV more than the energy given. Only the breaks that are listed were calculated, and another, such as one within a ligand or the loss of H2 or HX, may need less.", "breaks": [{"parts": [{"species": "MnOF", "name": "fluorooxomanganese", "spins": {"MnOF": "quintet", "MnOF⁺": "quartet", "MnOF⁻": "sextet"}, "in_ωB97M-V_eV": {"adiabatic ionisation energy": 10.39, "adiabatic electron affinity": 2.26}}, {"species": "O", "name": "oxygen atom", "spins": {"O": "triplet", "O⁺": "quartet", "O⁻": "doublet"}, "in_ωB97M-V_eV": {"adiabatic ionisation energy": 13.79, "adiabatic electron affinity": 1.47}}], "thresholds": [{"bond dissociation energy at 0 K": "MnO2F → MnOF + O", "eV": {"ωB97M-V": 3.19, "PBE0-D3(BJ)": 3.33, "r²SCAN-D4": 4.72, "B2GP-PLYP-D3(BJ)": 3.98, "CCSD(T)": 4.17}, "agreement": "They agree on its sign, and span 1.53 eV (48% of ωB97M-V's).", "of_which_eV": {"zero-point": -0.14, "spin–orbit": 0.0}}, {"dissociative ionisation": "e⁻ + MnO2F → MnOF⁺ + O + 2 e⁻", "eV": {"ωB97M-V": 13.57, "PBE0-D3(BJ)": 13.66, "r²SCAN-D4": 14.63, "B2GP-PLYP-D3(BJ)": 14.67, "CCSD(T)": 14.51}, "agreement": "They agree on its sign, and span 1.10 eV (8% of ωB97M-V's).", "of_which_eV": {"zero-point": -0.13, "spin–orbit": 0.0}, "dissociation_energy_of_MnO2F⁺_into_these_in_ωB97M-V_eV": 4.27}, {"dissociative ionisation": "e⁻ + MnO2F → MnOF + O⁺ + 2 e⁻", "eV": {"ωB97M-V": 16.97, "PBE0-D3(BJ)": 17.16, "r²SCAN-D4": 18.41, "B2GP-PLYP-D3(BJ)": 17.63, "CCSD(T)": 17.67}, "agreement": "They agree on its sign, and span 1.44 eV (8% of ωB97M-V's).", "of_which_eV": {"zero-point": -0.14, "spin–orbit": 0.0}, "dissociation_energy_of_MnO2F⁺_into_these_in_ωB97M-V_eV": 7.67}, {"dissociative attachment": "e⁻ + MnO2F → MnOF⁻ + O", "eV": {"ωB97M-V": 0.92, "PBE0-D3(BJ)": 1.09, "r²SCAN-D4": 2.39, "B2GP-PLYP-D3(BJ)": 1.48, "CCSD(T)": 1.75}, "agreement": "They agree on its sign, and span 1.47 eV (160% of ωB97M-V's).", "of_which_eV": {"zero-point": -0.13, "spin–orbit": 0.0}, "dissociation_energy_of_MnO2F⁻_into_these_in_ωB97M-V_eV": 4.4}, {"dissociative attachment": "e⁻ + MnO2F → MnOF + O⁻", "eV": {"ωB97M-V": 1.72, "PBE0-D3(BJ)": 1.97, "r²SCAN-D4": 3.24, "B2GP-PLYP-D3(BJ)": 2.61, "CCSD(T)": 2.78}, "agreement": "They agree on its sign, and span 1.52 eV (88% of ωB97M-V's).", "of_which_eV": {"zero-point": -0.14, "spin–orbit": 0.0}, "dissociation_energy_of_MnO2F⁻_into_these_in_ωB97M-V_eV": 5.2}, {"ion pair": "e⁻ + MnO2F → MnOF⁺ + O⁻ + e⁻", "eV": {"ωB97M-V": 12.1, "PBE0-D3(BJ)": 12.3, "r²SCAN-D4": 13.14, "B2GP-PLYP-D3(BJ)": 13.3, "CCSD(T)": 13.11}, "agreement": "They agree on its sign, and span 1.20 eV (10% of ωB97M-V's).", "of_which_eV": {"zero-point": -0.13, "spin–orbit": 0.0}}]}, {"parts": [{"species": "MnO2", "name": "manganese dioxide", "spins": {"MnO2": "quartet", "MnO2⁺": "triplet", "MnO2⁻": "quintet"}, "in_ωB97M-V_eV": {"adiabatic ionisation energy": 10.29, "adiabatic electron affinity": 2.54}}, {"species": "F", "name": "fluorine atom", "spins": {"F": "doublet", "F⁺": "triplet", "F⁻": "singlet"}, "in_ωB97M-V_eV": {"adiabatic ionisation energy": 17.43, "adiabatic electron affinity": 3.34}}], "thresholds": [{"bond dissociation energy at 0 K": "MnO2F → MnO2 + F", "eV": {"ωB97M-V": 4.26, "PBE0-D3(BJ)": 4.2, "r²SCAN-D4": 4.68, "B2GP-PLYP-D3(BJ)": 4.75, "CCSD(T)": 4.6}, "agreement": "They agree on its sign, and span 0.55 eV (13% of ωB97M-V's).", "of_which_eV": {"zero-point": -0.09, "spin–orbit": 0.0}}, {"dissociative ionisation": "e⁻ + MnO2F → MnO2⁺ + F + 2 e⁻", "eV": {"ωB97M-V": 14.55, "PBE0-D3(BJ)": 14.51, "r²SCAN-D4": 14.77, "B2GP-PLYP-D3(BJ)": 16.49, "CCSD(T)": 14.62}, "agreement": "They agree on its sign, and span 1.98 eV (14% of ωB97M-V's).", "of_which_eV": {"zero-point": -0.06, "spin–orbit": 0.0}, "dissociation_energy_of_MnO2F⁺_into_these_in_ωB97M-V_eV": 5.24}, {"dissociative ionisation": "e⁻ + MnO2F → MnO2 + F⁺ + 2 e⁻", "eV": {"ωB97M-V": 21.69, "PBE0-D3(BJ)": 21.63, "r²SCAN-D4": 22.2, "B2GP-PLYP-D3(BJ)": 22.12, "CCSD(T)": 21.93}, "agreement": "They agree on its sign, and span 0.57 eV (3% of ωB97M-V's).", "of_which_eV": {"zero-point": -0.09, "spin–orbit": 0.0}, "dissociation_energy_of_MnO2F⁺_into_these_in_ωB97M-V_eV": 12.38}, {"dissociative attachment": "e⁻ + MnO2F → MnO2⁻ + F", "eV": {"ωB97M-V": 1.72, "PBE0-D3(BJ)": 1.77, "r²SCAN-D4": 2.53, "B2GP-PLYP-D3(BJ)": 2.32, "CCSD(T)": 2.35}, "agreement": "They agree on its sign, and span 0.81 eV (47% of ωB97M-V's).", "of_which_eV": {"zero-point": -0.1, "spin–orbit": 0.0}, "dissociation_energy_of_MnO2F⁻_into_these_in_ωB97M-V_eV": 5.2}, {"dissociative attachment": "e⁻ + MnO2F → MnO2 + F⁻", "eV": {"ωB97M-V": 0.92, "PBE0-D3(BJ)": 0.98, "r²SCAN-D4": 1.39, "B2GP-PLYP-D3(BJ)": 1.39, "CCSD(T)": 1.26}, "agreement": "They agree on its sign, and span 0.47 eV (51% of ωB97M-V's).", "of_which_eV": {"zero-point": -0.09, "spin–orbit": 0.0}, "dissociation_energy_of_MnO2F⁻_into_these_in_ωB97M-V_eV": 4.4}, {"ion pair": "e⁻ + MnO2F → MnO2⁺ + F⁻ + e⁻", "eV": {"ωB97M-V": 11.21, "PBE0-D3(BJ)": 11.29, "r²SCAN-D4": 11.49, "B2GP-PLYP-D3(BJ)": 13.14, "CCSD(T)": 11.28}, "agreement": "They agree on its sign, and span 1.93 eV (17% of ωB97M-V's).", "of_which_eV": {"zero-point": -0.06, "spin–orbit": 0.0}}]}], "notes": ["In ωB97M-V the lowest dissociative ionisation here is e⁻ + MnO2F → MnOF⁺ + O + 2 e⁻, at 13.57 eV. It's the lowest in the other methods too.", "In ωB97M-V the lowest dissociative attachment here is e⁻ + MnO2F → MnO2 + F⁻, at 0.92 eV. It's the lowest in the other methods too."]}, "structures": [{"species": "MnO2F", "spin": "triplet", "⟨S²⟩_in_ωB97M-V": 2.06, "spins_relaxed": ["singlet", "triplet"], "electronic_energies_of_other_low_spins_over_this_one_eV": {"singlet": {"ωB97M-V": 0.29, "PBE0-D3(BJ)": 0.35, "r²SCAN-D4": 0.22, "B2GP-PLYP-D3(BJ)": -0.84, "note": "This is a mixture of spins (⟨S²⟩ is 0.81 in ωB97M-V), so the pure singlet's gap may differ much. It's probably about twice as large."}}, "starts_relaxed": {"by the learned potential": 34, "by DFT": 10}, "in_ωB97X-D3(BJ)": {"parts": [{"part": "Mn", "count": 1, "Hirshfeld_charge_e": 0.69, "Hirshfeld_spin": 1.99}, {"part": "O", "count": 2, "distances_Å": {"Mn–O": 1.542}, "Hirshfeld_charge_e": -0.23, "Hirshfeld_spin": -0.04}, {"part": "F", "count": 1, "distances_Å": {"Mn–F": 1.73}, "Hirshfeld_charge_e": -0.23, "Hirshfeld_spin": 0.09}], "angles_degrees": {"F–Mn–O": [119], "O–Mn–O": [123]}, "zero_point_energy_eV": 0.228, "harmonic_wavenumbers_cm⁻¹": "148 231 347 732 1083 1131", "atoms_Å": "Mn 0.000 0.000 0.000; O -0.266 0.734 -1.329; O -1.069 -0.149 1.101; F 1.566 -0.683 0.269"}}, {"species": "MnO2F⁺", "spin": "quartet", "⟨S²⟩_in_ωB97M-V": 5.61, "spins_relaxed": ["doublet", "quartet"], "starts_relaxed": {"by the learned potential": 40, "by DFT": 17}, "in_ωB97X-D3(BJ)": {"parts": [{"part": "Mn", "count": 1, "Hirshfeld_charge_e": 0.93, "Hirshfeld_spin": 4.64}, {"part": "O", "count": 1, "distances_Å": {"Mn–O": 2.204}, "Hirshfeld_charge_e": 0.14, "Hirshfeld_spin": -0.9}, {"part": "O", "count": 1, "distances_Å": {"Mn–O": 2.257}, "Hirshfeld_charge_e": 0.15, "Hirshfeld_spin": -0.93}, {"part": "F", "count": 1, "distances_Å": {"Mn–F": 1.735}, "Hirshfeld_charge_e": -0.23, "Hirshfeld_spin": 0.19}], "angles_degrees": {"F–Mn–O": [164], "O–Mn–O": [32]}, "zero_point_energy_eV": 0.168, "harmonic_wavenumbers_cm⁻¹": "39 57 75 165 759 1613", "atoms_Å": "Mn 0.000 0.000 0.000; O -1.832 0.802 -0.925; O -2.205 0.452 0.174; F 1.626 -0.525 0.305"}}, {"species": "MnO2F⁻", "spin": "quartet", "⟨S²⟩_in_ωB97M-V": 3.82, "spins_relaxed": ["doublet", "quartet"], "electronic_energies_of_other_low_spins_over_this_one_eV": {"doublet": {"ωB97M-V": 0.31, "PBE0-D3(BJ)": 0.44, "r²SCAN-D4": 0.2, "B2GP-PLYP-D3(BJ)": -0.7}}, "starts_relaxed": {"by the learned potential": 40, "by DFT": 16}, "in_ωB97X-D3(BJ)": {"parts": [{"part": "Mn", "count": 1, "Hirshfeld_charge_e": 0.36, "Hirshfeld_spin": 2.78}, {"part": "O", "count": 2, "distances_Å": {"Mn–O": 1.617}, "Hirshfeld_charge_e": -0.5, "Hirshfeld_spin": 0.08}, {"part": "F", "count": 1, "distances_Å": {"Mn–F": 1.811}, "Hirshfeld_charge_e": -0.36, "Hirshfeld_spin": 0.05}], "angles_degrees": {"F–Mn–O": [120], "O–Mn–O": [120]}, "zero_point_energy_eV": 0.202, "harmonic_wavenumbers_cm⁻¹": "202 226 314 598 960 968", "atoms_Å": "Mn 0.000 0.000 0.000; O -0.320 0.786 -1.376; O -1.146 -0.138 1.133; F 1.638 -0.724 0.270"}}], "notes_on_the_results": {"doubts": ["ωB97M-V is 1.20 eV from CCSD(T) for the adiabatic ionisation energy (and over 0.35 eV for the adiabatic electron affinity, the vertical electron affinity and 7 thresholds), so the main value is unsure.", "CCSD(T) is unsure, since its triples move it by 2.33 eV for e⁻ + MnO2F → MnOF + O⁺ + 2 e⁻ (and over 0.6 eV for the adiabatic electron affinity, the vertical electron affinity, the adiabatic ionisation energy and 9 more thresholds).", "The double hybrid lies 1.72 eV outside the other functionals' range for e⁻ + MnO2F → MnO2⁺ + F + 2 e⁻ (and over 0.6 eV for the adiabatic electron affinity, the vertical ionisation energy and 1 more threshold). Either side may be wrong, as where one determinant describes a species badly.", "The methods disagree on the spin of MnO2F: the singlet is lower in B2GP-PLYP-D3(BJ), by up to 0.84 eV. The relaxed MnO2F is taken as the triplet in every method.", "In the reference determinant of CCSD(T), MnO2F is a mixture of spins (⟨S²⟩ is 2.33, against 2.00 for a pure triplet), which makes CCSD(T) and B2GP-PLYP-D3(BJ) less sure.", "In ωB97M-V, MnO2F⁺ is a mixture of spins (⟨S²⟩ is 5.61, against 3.75 for a pure quartet), and no energy is corrected for that.", "The methods disagree on the spin of MnO2F⁻: the doublet is lower in B2GP-PLYP-D3(BJ), by up to 0.70 eV. The relaxed MnO2F⁻ is taken as the quartet in every method.", "In the reference determinant of B2GP-PLYP-D3(BJ), MnO2F⁻ is a mixture of spins (⟨S²⟩ is 4.48, against 3.75 for a pure quartet), which makes B2GP-PLYP-D3(BJ) less sure.", "In ωB97M-V, MnOF is a mixture of spins (⟨S²⟩ is 6.76, against 6.00 for a pure quintet), and no energy is corrected for that.", "In ωB97M-V, MnOF⁺ is a mixture of spins (⟨S²⟩ is 4.52, against 3.75 for a pure quartet), and no energy is corrected for that.", "In the reference determinant of CCSD(T), MnO2 is a mixture of spins (⟨S²⟩ is 4.20, against 3.75 for a pure quartet), which makes CCSD(T) and B2GP-PLYP-D3(BJ) less sure.", "The methods disagree on the spin of MnO2⁺: the singlet is lower in B2GP-PLYP-D3(BJ), by up to 2.97 eV. The relaxed MnO2⁺ is taken as the triplet in every method.", "In the reference determinant of CCSD(T), MnO2⁺ is a mixture of spins (⟨S²⟩ is 2.47, against 2.00 for a pure triplet), which makes CCSD(T) and B2GP-PLYP-D3(BJ) less sure.", "In B2GP-PLYP-D3(BJ), MnO2⁺ slid away from the electronic state that it started in.", "In ωB97M-V, MnO2F⁺ at the neutral's structure is a mixture of spins (⟨S²⟩ is 1.61, against 0.75 for a pure doublet), and no energy is corrected for that.", "In ωB97M-V, MnO2F at the anion's structure is a mixture of spins (⟨S²⟩ is 2.41, against 2.00 for a pure triplet), and no energy is corrected for that.", "In B2GP-PLYP-D3(BJ) the vertical affinity is above the adiabatic one, by up to 0.55 eV in electronic energy, which a method's own lowest structures and states couldn't give. These are single points on ωB97X-D3(BJ)'s, so at least one of the two values is poor there."]}, "run_times": ["search over shapes, conformers and spins, with the learned potential OrbMol-v2, 3 runs (3 to 4 atoms): 12 to 18 s each on 4 vCPUs (AMD EPYC).", "ωB97X-D3(BJ) relaxations of a neutral species, with its vibrations, and its single points in four functionals and with spin–orbit coupling, and its ions at that structure, its Hartree–Fock orbitals and its dipole in small fields, in PySCF, 5 runs (1 to 4 atoms): 14 to 543 s each on 4 vCPUs (AMD EPYC).", "CCSD(T) in a quadruple-zeta basis, in PySCF, 6 runs (4 atoms): 251 to 494 s each on 16 vCPUs (AMD EPYC).", "search over the ions' shapes, conformers and spins, with the learned potential OrbMol-v2, 3 runs (3 to 4 atoms): 14 to 22 s each on 4 vCPUs (AMD EPYC).", "ωB97X-D3(BJ) relaxations of a cation, with its vibrations, and its single points in four functionals and with spin–orbit coupling, in PySCF, 5 runs (1 to 4 atoms): 7 to 620 s each on 4 vCPUs (AMD EPYC, Intel Xeon).", "ωB97X-D3(BJ) relaxations of an anion, with its vibrations, and its single points in four functionals and with spin–orbit coupling, in PySCF, 5 runs (1 to 4 atoms): 10 to 533 s each on 4 vCPUs (AMD EPYC).", "CCSD(T) in a quadruple-zeta basis, in PySCF, 12 runs (3 atoms): 96 to 181 s each on 8 vCPUs (AMD EPYC).", "CCSD(T) in a quadruple-zeta basis, in PySCF, 6 runs (1 atoms): 5 to 10 s each on 4 vCPUs (AMD EPYC)."]}